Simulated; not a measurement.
{"formula": "InGaN2", "space_group": "I-42d", "property": "point defect", "of": {"defect": "Fe on Ga's site"}, "method": {"name": "HSE06 supercell at one k-point, with the atoms held where r²SCAN left them after a search in PBEsol, and corrected for its size", "program": "VASP 6.6.1, with our DFT code for the band gap and the permittivities, and pydefect 0.10.1 for the correction", "known_error": "Twelve levels of V to Ni in five semiconductors, none an oxide or halide, lay 0.2 eV too near the valence band on average and up to 0.75."}, "notes": ["Charges from +3 to −3 were calculated, in a supercell of 64 atoms whose images lie 9.5 Å apart. There, at one mean-value k-point, away from Γ, VASP relaxed 34 defect structures with PBEsol, and then, with r²SCAN, the best at each charge that the defect held. A relaxation stops, often at its first step in the second functional, once it is predicted to gain under 4 meV more in the first or 8 meV in the second, and that gain is counted. One that runs out of steps may have up to 50 meV left. The size correction (after Kumagai and Oba) uses a static permittivity of 12.0 to 12.3 by axis.", "VASP then ran HSE06 on four of the defect's structures and on the perfect cell, with the atoms held. Those are the states that were stable in r²SCAN or might become so, with any other spin that lay lowest in PBEsol but that neither of the two could hold, and the hybrid hasn't tested any other charge. The valence-band top is the perfect cell's highest level, moved by r²SCAN's step from its k-point to the true top, and the gap of 1.5 eV is HSE06's by our DFT code.", "Where Fe has a partly filled d or f shell, its levels are less sure, since its structures and spins come from semilocal functionals, and a hybrid too can misplace such a shell.", "Only the nearest neighbours are listed, so longer bonds may be left out."], "caution": "Some of these results are doubtful; see the notes after them.", "structure": {"cell": {"a": 4.771, "c": 9.364}, "sites": [["In", "4a", 0, 0, 0], ["Ga", "4b", 0, 0, 0.5], ["N", "8d", 0.2863, 0.25, 0.125]], "relaxed_in": "r²SCAN", "starting_structure": "a calculated one from the Alexandria database"}, "values": {"host_band_gap_eV": 1.5, "stable_charges": [1, 0], "transition_levels": [{"charges": "+1/0", "above_valence_band_eV": 0.07, "below_conduction_band_eV": 1.43}]}, "ground_state": {"method": "r²SCAN", "program": "our DFT code", "energy_above_hull_meV_per_atom": 33, "magnetic_order": "none"}, "notes_on_the_results": {"notes": ["As the Fermi level rises through the gap, the defect's charge goes from +1 to 0. (+1/0) lies 0.07 eV above the valence-band top and 1.43 eV below the conduction-band bottom. No negative state was found to be stable in the gap.", "Counting from the valence-band top, the study from r²SCAN's energies, in the same gap, has (+3/+2) at 0.08 eV; (+2/+1) at 0.38 eV; (+1/0) at 0.63 eV.", "At a charge of 0, with five unpaired electrons and 86% of the atoms' spin on one Fe, it has 4 N at 1.97 Å, where Ga had 4 N at 1.96 Å. At a charge of +1, with four unpaired electrons and 88% of the atoms' spin on one Fe, it has 4 N at 1.89 to 1.92 Å, where Ga had 4 N at 1.96 Å.", "The level (+1/0) lies so near the valence-band top that the charge +1 may not be stable.", "The remaining notes are on the crystal's structure and ground state.", "At its size, the gap in r²SCAN is typically 20 to 40% too narrow, by our tests, and can be under half the real one."]}, "run_times": {"this_property": ["Our DFT code, r²SCAN single point (8 atoms, 5×5×5 k-mesh): 7 s on 4 vCPUs (AMD EPYC).", "Our DFT code, HSE06 single point (8 atoms, 147 k-points): 8.5 min on 16 vCPUs (AMD EPYC).", "Our DFT code, r²SCAN single point with band energies (8 atoms, 6×6×6 k-mesh, bands at 4 k-points): 8 s on 4 vCPUs (AMD EPYC).", "Our DFT code, r²SCAN DFPT Γ-point phonons, permittivity and Born charges with their ground state (8 atoms, 400 k-points, further k-points of its own for the field's response): 30 s on 16 vCPUs (AMD EPYC).", "pydefect, finite-size charge corrections, 41 runs: 2 to 3 s each on 4 vCPUs (AMD EPYC), summing to 95 s.", "Its runs, timed or not, include those on the perfect crystal, and the semilocal search for the defect's structures."]}}